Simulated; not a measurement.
{"formula": "SrLaNiRuO6", "space_group": "Pc", "property": "effective masses", "method": {"name": "r²SCAN+U without spin–orbit coupling or phonons, as the bare bands' conductivity masses, averaged over each edge's carriers at 300 K", "program": "The DFT code and BoltzTraP2 26.3.1"}, "notes": ["A carrier's mass is the harmonic mean over directions.", "The distance to the next band is the least at one k-point, among the states within 0.1 eV of the edge.", "The moments are held in their order, which a real crystal may have lost at 300 K. Another order, even of nearly the same energy, can halve or double a heavy mass.", "Values are capped at 50 mₑ. A heavier mass is only rough, and the interpolation's noise can make it far too light.", "These masses can depend strongly on the U, and with the same U two codes differed by a quarter in one of our tests. Real carriers in such a crystal may hop as small polarons, which are left out.", "The remaining notes are on the crystal's structure and ground state.", "r²SCAN+U can choose the wrong magnetic order, or give one to a crystal that really has none."], "caution": "Some of these results are doubtful; see the notes after them.", "structure": {"cell": {"a": 5.558, "b": 5.57, "c": 9.639, "beta": 125.3}, "sites": [["Sr", "2a", 0, 0.2232, 0], ["La", "2a", 0.488, 0.2863, 0.4989], ["Ni", "2a", 0.2438, 0.2465, 0.7498], ["Ru", "2a", 0.7447, 0.2473, 0.2499], ["O", "2a", 0.0657, 0.044, 0.2889], ["O", "2a", 0.4433, 0.4654, 0.2195], ["O", "2a", 0.5051, 0.0336, 0.7123], ["O", "2a", 0.56, 0.2624, 0.0064], ["O", "2a", 0.9174, 0.2407, 0.494], ["O", "2a", 0.9932, 0.478, 0.7823]], "relaxed_in": "r²SCAN+U (U = 2.4 eV on Ni)", "starting_structure": "a calculated one from the Materials Project"}, "values": {"electron_mass_mₑ": 5.5, "electron_masses_by_direction_mₑ": {"at 5° from c": 3.6, "at 5° from the normal to the bc plane": 3.9, "along b": "over 50"}, "electron_density_of_states_mass_mₑ": 7.9, "effective_density_of_conduction_states_at_300_K_per_cm3": 5.6e+20, "distance_to_the_next_conduction_band_of_its_spin_eV": 0.0, "hole_mass_mₑ": 8.0, "hole_masses_by_direction_mₑ": {"normal to the ab plane": 3.4, "along a": 21, "along b": 33}, "hole_density_of_states_mass_mₑ": 10, "effective_density_of_valence_states_at_300_K_per_cm3": 8e+20, "distance_to_the_next_valence_band_of_its_spin_eV": 0.0}, "ground_state": {"method": "r²SCAN+U", "program": "dft", "energy_above_hull_meV_per_atom": 0, "magnetic_order": "antiferromagnetic"}, "notes_on_the_results": {"notes": ["Electrons: 3.57 mₑ at 5° from c, 3.88 at 5° from the normal to the bc plane and 260 along b, with a harmonic mean of 5.54. Their density-of-states mass, with all bands and valleys, is 7.88 mₑ. At the edge's own wavevector, the next band of its spin lies 0.12 eV higher. Among the states within 0.1 eV of the edge, that vertical distance falls to zero.", "The gap of these bands, 1.40 eV, is well under HSE06's, 2.65, but HSE06 can overstate the gaps of such compounds, so either may be the nearer.", "The magnetic cell is twice as large as the crystal's primitive cell. That folds the bands, so the next band can be the same one, brought from another wavevector.", "The remaining notes are on the crystal's structure and ground state.", "The crystal has moments on Ru, which has no U, and in our tests on such compounds the gap in r²SCAN+U was typically a third of HSE06's.", "The ground state leaves out spin–orbit coupling, which is strong on Ru, and can change or remove the moments, and with them the order and any gap."], "on_the_method": {"known_error": "We have no test on magnets or on bands as narrow as its electrons' and holes', whose masses depend strongly on the functional and the U, and whose real carriers often hop as small polarons."}}, "run_times": {"this_property": ["r²SCAN+U single point with band energies, 8 runs (40 atoms, 80 k-points, spin-polarised): from 77 s (bands at 2 k-points) to 8.1 min (bands at 262 k-points) on 16 vCPUs (AMD EPYC), summing to 38 min.", "BoltzTraP2, band interpolation and Boltzmann transport (40 atoms, 24 bands, 499 irreducible k-points): 10 s on 4 vCPUs (Intel Xeon).", "Together these used 10 vCPU-hours."]}}